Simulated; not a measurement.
{"material": "A free film of rutile (P4₂/mnm) TiO2 with (001) faces, 10 layers of cations thick, in a 2×2 cell, at its crystal's own lattice, with 4 × (HF taken up) on each face of the cell", "series": ["A free film of rutile (P4₂/mnm) TiO2 with (001) faces, 10 layers of cations thick, in a 2×2 cell, at its crystal's own lattice, with both faces ended alike. What changes is the ending.", "A free film of a compound in the phase rutile (P4₂/mnm) with (001) faces, 10 layers of cations thick, in a 2×2 cell, at its crystal's own lattice, with 4 × (HF taken up) on each face of the cell. What changes is the compound.", "A free film of rutile (P4₂/mnm) TiO2 with (001) faces, 10 layers of cations thick, in a 2×2 cell, at its crystal's own lattice, with n × (HF taken up) on each face of the cell. What changes is the number n."], "method": "Plane-wave PAW DFT in VASP 6.6.1, with static nuclei and a 600 eV cutoff, on a neutral periodic film of Ti40O80F8H8 with 14 Å of vacuum and a dipole correction. It was cut from the crystal's r²SCAN+rVV10 structure (indexed on a cell of 4.584, 4.584 and 2.951 Å at 90.0°, 90.0° and 90.0°), with a face of 9.168 × 9.168 Å at 90.0°. Energies are on a 1×1 k-mesh that is shifted off Γ. Levels are on a 2×2 one with Γ, which can miss a band's edge, and so are HSE06's energies, as differences from r²SCAN+rVV10's. One-shot HSE06 is HSE06's energy and levels on r²SCAN+rVV10's orbitals, without self-consistency. There is no vibrational energy, substrate or electrode. The learned potential PET-MAD, with an electrostatic term of ours, relaxed 852 arrangements of a face on 1 cut of the crystal, with the inside held, and then 48 whole films. It also relaxed 4 starts made from the forms that like films take at another thickness or strain, in a smaller cell or in a like compound. With steps from PET-MAD, r²SCAN+rVV10 relaxed 6 structures, and this is the lowest that keeps the phase. The others ended +0.08, +0.17, +0.25, +0.35 and +0.43 eV from it. No larger cell was searched, and no other phase unless this film or a like one fell into it. Its cations were cut only as they can be in the face's smallest cell. Every atom was free, with no symmetry. The other functionals' values are single points on that structure and on its crystal's. By our own marks, a film keeps its phase if at most a twentieth of its middle layers' bonds break, as few are new, and as vectors they lie within 0.35 Å of the crystal's on average. A bond that moves by over 1.2 Å counts as broken.", "known_errors": ["We have no measured energy for this sort of ending.", "The crystals' ionisation energies in HSE06, one-shot or self-consistent, against 9 from photoemission on oxides and GaN: 7% off on average (our mark is 10%), and 3 are too large in size; the changes between them are 71% off (mark 50%), and 24 of 27 go the right way. This missed our marks.", "A search with twice the effort, from another seed, found a lower form, by over 0.02 J/m², in 3 of 34 films with an ending or moved ions that keep their phase. The largest gain was 0.09 J/m², or 8% of their mean surface energy.", "The records give the forms so found, but a film with no such start may have missed as much.", "With hydrogen on the faces, the levels depend on which of several nearly tied arrangements is lowest. In 33 of our first 94 watered films with several forms, those within 0.1 eV of each other differed by over 0.5 eV in the vacuum's step, and by up to 1.9 eV, or 30% of an ionisation energy.", "In PBEsol, Quantum ESPRESSO's energies for each area differ from VASP's by 1.1% on average, in 82 of our bare films.", "On average over the 83 of our bare TiO2 films that had both, one-shot HSE06 differs from self-consistent HSE06 by 1.2% in the energy for each area, -0.04 eV (-0.4%) in the ionisation energy and +0.40 eV (+10.1%) in the gap.", "All these functionals put the anatase, brookite and α-PbO₂-type crystals under rutile, but calorimetry has the first two 27 and 7 meV per cation over it (Ranade et al., 2002), so comparisons of TiO2's phases are biased against rutile."], "thickness_at_the_crystal's_density_nm": 1.48, "r²SCAN+rVV10_phase": "Of the 144 bonds that its middle has as cut, it has broken 0, and it has made 0 new. As vectors they lie 0.13 Å from the crystal's. The coordination there is 5.8. So it keeps its phase.", "energies": {"about": "The film's energy over that of its crystal and the gases, for the area of its two faces, so it's their mean. The cell takes up 8 HF, as free molecules at 0 K.", "surface_energy_J_per_m2": {"r²SCAN+rVV10": 0.113, "r²SCAN": -0.035, "PBEsol": -0.046, "LDA": -0.046, "one-shot HSE06": -0.059}, "the_compound's_usual_phase": "rutile (P4₂/mnm)", "the_film's_energy_over_that_phase's_crystal_and_the_gases_meV_per_cation": {"r²SCAN+rVV10": 29.8, "r²SCAN": -9.1, "PBEsol": -12.1, "LDA": -11.9, "one-shot HSE06": -15.5}, "coverage": "4.76 × (HF taken up) per nm²", "energy_of_the_change_from_the_bare_film_eV": {"for": "each (HF taken up)", "r²SCAN+rVV10": -2.041, "r²SCAN": -1.927, "PBEsol": -1.782, "LDA": -2.143, "one-shot HSE06": -1.803, "methods_agree_on_the_sign": "yes"}}, "r²SCAN+rVV10_stress": {"about": "The film's stress beyond its crystal's, as the mean of its two faces. It's positive where a face would shrink, and x is along the cell's first axis.", "surface_stress_N_per_m": {"xx": -1.22, "yy": -0.89, "xy": 0.04}}, "levels_eV": {"the_top's_vacuum_over_the_bottom's": {"r²SCAN+rVV10": -0.01, "r²SCAN": -0.01, "PBEsol": -0.01, "LDA": -0.01}, "about_the_edges": "Against the vacuum beside each face. The film's own edges are its last filled and first empty levels, wherever in the film they lie. The crystal's edges are those of the bulk, placed by the mean potential at the middle layers' cations, so they leave out surface states and confinement.", "the_film's_own_edges": {"r²SCAN+rVV10": {"top": {"ionisation_energy": 7.67, "electron_affinity": 5.12}, "bottom": {"ionisation_energy": 7.69, "electron_affinity": 5.14}, "gap": 2.55}, "one-shot HSE06": {"top": {"ionisation_energy": 8.36, "electron_affinity": 4.23}, "bottom": {"ionisation_energy": 8.38, "electron_affinity": 4.25}, "gap": 4.13}}, "the_crystal's_edges": {"r²SCAN+rVV10": {"top": {"ionisation_energy": 7.51, "electron_affinity": 5.3}, "bottom": {"ionisation_energy": 7.53, "electron_affinity": 5.31}, "gap": 2.22}, "one-shot HSE06": {"top": {"ionisation_energy": 8.19, "electron_affinity": 4.38}, "bottom": {"ionisation_energy": 8.21, "electron_affinity": 4.39}, "gap": 3.82}}, "change_in_the_crystal's_ionisation_energy_from_the_bare_film_as_the_faces'_mean": {"r²SCAN+rVV10": 1.56, "one-shot HSE06": 1.56, "methods_agree_on_the_sign": "yes"}}, "r²SCAN+rVV10_structure": {"about": "Coordinations are Hoppe's effective ones, with their weighted bond lengths. An anion's charge is Bader's, with its hydrogens'. A face's anions are those down to 1.2 Å under its outer layer of cations.", "space_group_within_0.05_A": "P2", "its_cut_leaves_two_like_faces": true, "the_crystal": {"coordination": 6.0, "bond_A": 1.954, "bader_charge_e": 2.37, "anions": ["16 O on 3 cations at 1.95 Å, -1.18 e"]}, "layers_of_cations_from_the_top": {"coordination": [4.6, 5.3, 5.6, 5.8, 5.8, 5.8, 5.8, 5.6, 5.3, 4.6], "bond_A": [1.854, 1.932, 1.938, 1.947, 1.948, 1.947, 1.946, 1.939, 1.932, 1.854], "bader_charge_e": [2.33, 2.35, 2.35, 2.36, 2.36, 2.36, 2.36, 2.35, 2.35, 2.32]}, "spacings_between_them_A": [1.196, 1.733, 1.261, 1.683, 1.28, 1.685, 1.26, 1.733, 1.195], "their_changes_from_the_crystal's_percent": [-18.9, 17.5, -14.6, 14.1, -13.2, 14.2, -14.6, 17.5, -19.0], "each_face's_anions_and_any_foreign_ones_inside": {"top": ["4 F on 1 cation at 1.81 Å, -0.67 e", "4 O on 2 cations at 1.82 Å, -1.07 e", "4 OH on 2 cations at 2.01 Å, -0.61 e"], "bottom": ["4 F on 1 cation at 1.81 Å, -0.67 e", "4 O on 2 cations at 1.82 Å, -1.07 e", "4 OH on 2 cations at 2.01 Å, -0.61 e"]}, "cell_A": [[9.168, 0.0, 0.0], [0.0, 9.168, 0.0], [0.0, 0.0, 30.1]], "fractional_positions": {"F": "0.6689 0.6545 0.7682; 0.1689 0.1545 0.7682; 0.3294 0.8441 0.7682; 0.8294 0.3441 0.7682; 0.0792 0.4043 0.2318; 0.5792 0.9043 0.2318; 0.4196 0.5940 0.2318; 0.9196 0.0940 0.2318", "H": "0.1048 0.9519 0.7493; 0.6048 0.4519 0.7493; 0.3935 0.0465 0.7493; 0.8935 0.5465 0.7493; 0.6433 0.7024 0.2508; 0.1433 0.2024 0.2508; 0.8554 0.2959 0.2508; 0.3554 0.7959 0.2508", "O": "0.5957 0.3896 0.7233; 0.0957 0.8896 0.7233; 0.4026 0.1088 0.7233; 0.9026 0.6088 0.7233; 0.8874 0.0941 0.7188; 0.3874 0.5941 0.7188; 0.1110 0.4043 0.7188; 0.6110 0.9043 0.7188; 0.6503 0.1631 0.6721; 0.1503 0.6631 0.6721; 0.3481 0.3353 0.6721; 0.8481 0.8353 0.6721; 0.3549 0.8542 0.6712; 0.8549 0.3542 0.6712; 0.1434 0.1442 0.6712; 0.6434 0.6442 0.6712; 0.8955 0.0932 0.6239; 0.1029 0.4051 0.6239; 0.3955 0.5932 0.6239; 0.6029 0.9051 0.6239; 0.0962 0.9016 0.6224; 0.5962 0.4016 0.6224; 0.4021 0.0967 0.6224; 0.9021 0.5967 0.6224; 0.8497 0.3459 0.5736; 0.3497 0.8459 0.5736; 0.1487 0.1524 0.5736; 0.6487 0.6524 0.5736; 0.3473 0.3459 0.5732; 0.8473 0.8459 0.5732; 0.1511 0.6524 0.5732; 0.6511 0.1524 0.5732; 0.0981 0.9019 0.5249; 0.5981 0.4019 0.5249; 0.4004 0.0964 0.5249; 0.9004 0.5964 0.5249; 0.0980 0.4016 0.5247; 0.5980 0.9016 0.5247; 0.4005 0.5967 0.5247; 0.9005 0.0967 0.5247; 0.6505 0.1518 0.4753; 0.1505 0.6518 0.4753; 0.3480 0.3465 0.4753; 0.8480 0.8465 0.4753; 0.1505 0.1517 0.4751; 0.6505 0.6517 0.4751; 0.3480 0.8465 0.4750; 0.8480 0.3465 0.4750; 0.5975 0.4022 0.4269; 0.0975 0.9022 0.4269; 0.4011 0.0961 0.4269; 0.9011 0.5961 0.4269; 0.0996 0.4025 0.4263; 0.5996 0.9025 0.4263; 0.3990 0.5958 0.4263; 0.8990 0.0958 0.4263; 0.1522 0.1512 0.3775; 0.6522 0.6512 0.3775; 0.8464 0.3471 0.3775; 0.3464 0.8471 0.3775; 0.8529 0.8431 0.3762; 0.3529 0.3431 0.3762; 0.6458 0.1551 0.3762; 0.1458 0.6551 0.3762; 0.8937 0.1041 0.3288; 0.3937 0.6041 0.3288; 0.1050 0.3942 0.3288; 0.6050 0.8942 0.3288; 0.9003 0.5853 0.3279; 0.4003 0.0853 0.3279; 0.0984 0.9130 0.3279; 0.5984 0.4130 0.3279; 0.8607 0.8444 0.2812; 0.3607 0.3444 0.2812; 0.1379 0.6539 0.2812; 0.6379 0.1539 0.2812; 0.1529 0.1399 0.2767; 0.6529 0.6399 0.2767; 0.8458 0.3583 0.2767; 0.3458 0.8583 0.2767", "Ti": "0.7737 0.2605 0.7164; 0.2737 0.7605 0.7164; 0.2247 0.2379 0.7164; 0.7247 0.7379 0.7164; 0.9794 0.9928 0.6767; 0.4794 0.4927 0.6767; 0.5190 0.0057 0.6767; 0.0190 0.5057 0.6767; 0.7407 0.2535 0.6191; 0.2407 0.7535 0.6191; 0.2575 0.2450 0.6191; 0.7575 0.7450 0.6191; 0.0010 0.4938 0.5772; 0.5010 0.9938 0.5772; 0.9972 0.0046 0.5772; 0.4972 0.5046 0.5772; 0.7497 0.2494 0.5213; 0.2487 0.2487 0.5213; 0.7487 0.7487 0.5213; 0.2497 0.7494 0.5213; 0.9971 0.5009 0.4788; 0.4971 0.0009 0.4788; 0.5016 0.4973 0.4787; 0.0016 0.9973 0.4787; 0.2482 0.2547 0.4228; 0.7508 0.2439 0.4228; 0.7483 0.7547 0.4228; 0.2508 0.7440 0.4228; 0.9918 0.4970 0.3809; 0.4918 0.9970 0.3809; 0.5071 0.5016 0.3809; 0.0071 0.0016 0.3809; 0.2297 0.7554 0.3233; 0.7297 0.2554 0.3233; 0.2689 0.2428 0.3233; 0.7689 0.7428 0.3233; 0.0236 0.4877 0.2836; 0.4750 0.5105 0.2836; 0.9750 0.0105 0.2836; 0.5236 0.9877 0.2836"}}, "run_times": ["a search of the faces with the learned potential PET-MAD, 5 runs (30 to 136 atoms): 91 to 1,008 s each on 16 vCPUs (AMD EPYC, Intel Xeon).", "relaxations with the learned potential PET-MAD, 2 runs (136 atoms): 43 to 153 s each on 8 vCPUs (AMD EPYC, Intel Xeon).", "a film's PBEsol single point in Quantum ESPRESSO (30 atoms): 217 s on 16 vCPUs (AMD EPYC).", "a crystal's PBEsol single point in Quantum ESPRESSO (6 atoms): 32 s on 8 vCPUs (AMD EPYC)."]}